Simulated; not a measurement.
{"formula": "BaY2F8", "space_group": "I-42m", "property": "band gap", "method": {"name": "HSE06, without phonons or spin–orbit coupling, but for the values that name the coupling", "program": "dft"}, "notes": ["HSE06's band edges were sought on its k-mesh, at points where the ground state's bands lie at or near their edges, and where its own levels pointed to a narrower gap. So a place that symmetry doesn't fix is usually taken from those bands, and is only rough.", "Coordinates of k are in the reciprocal axes of the conventional cell."], "values": {"band_gap_eV": 9.16, "gap_type": "indirect", "valence_top_at": "near k = (0.5, 0, 0)", "conduction_bottom_at": "Γ", "least_direct_gap_eV": 9.24, "least_direct_gap_at": "Γ", "band_gap_with_spin_orbit_eV": 9.15}, "structure": {"cell": {"a": 5.367, "c": 13.455}, "sites": [["Ba", "2a", 0, 0, 0], ["Y", "4e", 0, 0, 0.311], ["F", "8i", 0.2059, 0.2059, 0.1912], ["F", "8i", 0.2063, 0.2063, 0.4143]], "relaxed_in": "r²SCAN", "starting_structure": "a calculated one from the Materials Project"}, "ground_state": {"method": "r²SCAN", "program": "dft", "energy_above_hull_meV_per_atom": 138, "band_gap_eV": 7.83, "magnetic_order": "none"}, "notes_on_the_results": {"notes": ["The gap with spin–orbit coupling is HSE06's, less the 0.01 eV that the coupling takes from the gap in r²SCAN on this structure.", "The remaining notes are on the crystal's structure and ground state.", "The crystal's relaxation began in space group I-4 with 11 atoms in the primitive cell, and ended within 0.03 Å of the higher symmetry of space group I-42m.", "The crystal lies 138 meV per atom above another structure of this formula, one from the Materials Project in space group C2/m."], "on_the_method": {"known_error": "In our tests on 19 halides to which it gave over 6 eV, HSE06 was 2 eV narrower than the measured gap on average."}}, "run_times": {"this_property": ["HSE06 single point with band energies (11 atoms, 32 k-points, bands at 2 k-points): 16 s on 16 vCPUs (Intel Xeon).", "r²SCAN+SOC single point with band energies (11 atoms, 75 k-points, with a search for the band edges over many further k-points): 25 s on 16 vCPUs (Intel Xeon).", "Together these used 11 vCPU-minutes.", "Of these, the runs added for a study of the band edges with spin–orbit coupling (methods run: r²SCAN+SOC) used 6.7 vCPU-minutes.", "A calculation may also rest on runs that weren't added for it."]}}